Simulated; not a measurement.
{"formula": "MgCoMn3O8", "space_group": "R-3m", "property": "magnetic ordering temperature, exchange couplings and magnons", "method": {"name": "r²SCAN+U (U = 2.3 eV on Co and 1.7 eV on Mn) fit to collinear orders' energies, with a classical Monte Carlo", "program": "The DFT code and UppASD 6.0.2", "known_error": "On oxides and fluorides with a U it was mostly too low, and came within a quarter of the measured ordering temperature for 7 of 9 in our first test but only 1 of 11 in a second, where it gave 0.1 to 2 times the measured one, and it was far too high for a ferromagnetic iodide."}, "notes": ["These values belong to the calculated collinear order, which may well not be the real one, and another order would have others.", "The couplings are from the energies of collinear orders, with the relaxed crystal held. 14 runs were made, in cells of up to 26 atoms. The k-meshes have 32 to 64 points.", "The model leaves out anisotropy, which can hold a collinear order against a small gain.", "The Curie–Weiss temperature is much rougher than an ordering temperature, and can have the wrong sign where couplings compete.", "A coupling's neighbours are the number of such pairs that an atom of its first site has, on average.", "With the same couplings, quantum spins S would have mean-field and Curie–Weiss temperatures (S + 1)/S times as large as these classical ones.", "With a U the couplings and magnons may still be too strong. Classical spins order too low, which can hide that in the temperature.", "The remaining notes are on the crystal's structure and ground state.", "In our tests on oxides, the gap in r²SCAN with a U missed measured ones by 0.5 eV on average, and was about as often too wide as too narrow.", "r²SCAN+U can choose the wrong magnetic order, or give one to a crystal that really has none."], "caution": "Some of these results are doubtful; see the notes after them.", "values": {"curie_temperature_K": null, "mean_field_temperature_K": null, "curie_weiss_temperature_K": 76, "model_keeps_the_order": false, "magnon_bandwidth_meV": null, "mean_spins_with_what_they_induce_μB": {"Co": 3.0, "Mn": 3.0}, "chief_couplings": [{"pair": "Co–Mn", "distance_Å": 2.9, "neighbours": 6, "spins": "opposed", "J_meV": -0.6}, {"pair": "Co–Mn", "distance_Å": 5.02, "neighbours": 6, "spins": "opposed", "J_meV": -0.8}, {"pair": "Mn–Mn", "distance_Å": 2.9, "neighbours": 4, "spins": "parallel", "J_meV": 10.0}, {"pair": "Mn–Mn", "distance_Å": 5.02, "neighbours": 4, "spins": "parallel", "J_meV": 0.25}, {"pair": "Mn–Mn", "distance_Å": 5.19, "neighbours": 4, "spins": "parallel", "J_meV": -0.08}, {"pair": "Co–Co", "distance_Å": 5.79, "neighbours": 6, "spins": "parallel", "J_meV": -4.4}]}, "structure": {"cell": {"a": 5.793, "c": 14.729}, "sites": [["Mg", "3a", 0, 0, 0], ["Co", "3b", 0, 0, 0.5], ["Mn", "9d", 0.5, 0, 0.5], ["O", "6c", 0, 0, 0.2326], ["O", "18h", 0.1527, 0.8473, 0.0974]], "relaxed_in": "r²SCAN+U (U = 2.3 eV on Co and 1.7 eV on Mn)", "starting_structure": "a calculated one from the Materials Project"}, "ground_state": {"method": "r²SCAN+U", "program": "dft", "energy_above_hull_meV_per_atom": 48, "magnetic_order": "ferrimagnetic", "kind_of_order_is_decided_in_this_method": false}, "notes_on_the_results": {"notes": ["They are fitted to E = −Σ J e·e over pairs of unit vectors, so a positive J favours parallel spins. There are 7 couplings, out to 5.8 Å, which take in those of longer bonds. Of the couplings, 1 is too small to tell from none, and taken as none. The fit has no separate term for 2 bonds within that reach, the shortest at 5.79 Å, so their couplings are either missing or taken in by others. The fit misses the energies by 0.07 meV per spin, where those energies span 23 meV per spin.", "All of one atom's couplings add up to: Co −17.5, Mn +43.5 meV. In such a sum each counts as positive where it favours this order. In the model, parallel spins lie 4.3 meV per spin above this order, with the structure held.", "Cooled in UppASD, the model ends in a spiral or canted state, 3.2 meV per spin below this order. That gain is 18.5% of the cooled state's energy. In that state the Co–Mn pairs at 5.02 Å that are opposed in this order have a mean cosine of −0.24, and the Co–Co pairs at 5.79 Å that are parallel in this order have a mean cosine of −0.43.", "In a classical Monte Carlo (UppASD) the cooled state orders at 78 K, against 161 K in mean field. Since that state isn't the collinear order that was calculated, neither of its temperatures is given as a value. In one direction its order has next to no stiffness, since its layers or chains are hardly coupled or since couplings cancel, and a lone layer or chain of such spins never quite orders. So the Monte Carlo's figure is only an estimate: the temperature at which the order spreads across the finite sample that was simulated, or across one of its layers. Whether and where the real crystal orders would depend on its anisotropy and on quantum fluctuations, which are left out. In a ferrimagnet the Curie–Weiss temperature describes only the susceptibility far above the transition, and says little about the transition itself.", "The remaining notes are on the crystal's structure and ground state.", "The crystal's relaxation began in space group C2/m with 13 atoms in the primitive cell, and ended within 0.03 Å of the higher symmetry of space group R-3m.", "The magnetic order is undecided, since the lowest states are too close to rank with confidence.", "The gap depends on the order: in r²SCAN+U and on the same k-points, another state, with opposed spins and no net moment, has a gap that is 0.17 eV wider."]}, "run_times": {"this_property": ["r²SCAN+U single point, 9 runs (spin-polarised): from 12 s (13 atoms, 4×4×4 k-mesh) to 27 s (26 atoms, 32 k-points) on 4 vCPUs (Intel Xeon), summing to 2.8 min.", "r²SCAN+U single point, 5 runs (26 atoms, 36 k-points, spin-polarised): 13 to 20 s each on 16 vCPUs (Intel Xeon), summing to 85 s.", "UppASD, classical Heisenberg Monte Carlo temperature scan with the model's ground state (4 spins and 33 couplings per cell, supercells of some thousands of spins): 2.1 min on 16 vCPUs (AMD EPYC).", "Together these used 67 vCPU-minutes."]}}